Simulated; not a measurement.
{"formula": "MnCu4Au5", "space_group": "P4/mmm", "property": "orbital make-up of the electronic states", "method": {"name": "r²SCAN, with Löwdin's projections of the states", "program": "our DFT code", "known_error": "In our tests on 61 crystals, our DFT code and VASP agreed within 0.05 eV on a centre and 1 point on a share nine times in ten, but another choice of orbitals often changes a share by 10 to 60% of itself, and typically moves a centre by 0.1 eV, or by 0.3 for an early metal's d and 0.7 for a metal's p."}, "notes": ["Our DFT code projects the states on free atoms' orbitals, made orthogonal by Löwdin's method, and our own script averages over energy, so counts and shares are approximate.", "A shell's centre is the mean energy of the middle 80% of its filled states, over all its element's atoms, and its marks are the means around their 10% and 90% points. Its count includes its share of the bonds, so a formally empty shell has one too.", "Energies are from the Fermi level, and states are counted down to −12 eV. A shell may have gaps between its marks, so its centre is a mean and needn't be a level. Weight in a distant band can pull a mark far out, and the centre too.", "Densities of states are of both spins, and are converged to about 5%, except beside narrow peaks and in dips. Those at the Fermi level are averaged over about 0.1 eV, so beside a steep edge they take in its tail.", "These states are calculated without spin–orbit coupling, which would split Au 5d.", "The remaining notes are on the crystal's structure and ground state.", "r²SCAN can give a metal moments that are too large, or that the real one lacks, and can choose the wrong order."], "caution": "Some of these results are doubtful; see the notes after them.", "values": {"filled_shells": {"Mn 3d": {"electrons_per_atom": 5.5, "centre_eV": -3.44, "lower_mark_eV": -5.7, "upper_mark_eV": -1.8}, "Cu 3d": {"electrons_per_atom": 9.8, "centre_eV": -2.54, "lower_mark_eV": -4.6, "upper_mark_eV": -1.8}, "Au 5d": {"electrons_per_atom": 9.7, "centre_eV": -4.87, "lower_mark_eV": -6.4, "upper_mark_eV": -2.4}}, "states_at_the_fermi_level_per_eV_per_atom": 0.3, "mean_states_per_eV_per_atom_in_ranges_from_the_fermi_level": {"−1.5 to 0 eV": 0.32, "−0.3 to 0 eV": 0.31, "0 to 0.3 eV": 0.3, "0 to 1.5 eV": 0.33}, "shares_at_the_fermi_level_percent": {"Cu 3d": 14, "Au 5d": 12, "Mn 3d": 10, "the rest": 64}, "states_at_the_fermi_level_per_eV_per_atom_of_its_element": {"Mn 3d": 0.31, "Cu 3d": 0.1, "Au 5d": 0.076}}, "structure": {"cell": {"a": 3.172, "c": 14.81}, "sites": [["Mn", "1a", 0, 0, 0], ["Cu", "2g", 0, 0, 0.2073], ["Cu", "2g", 0, 0, 0.4022], ["Au", "1d", 0.5, 0.5, 0.5], ["Au", "2h", 0.5, 0.5, 0.1075], ["Au", "2h", 0.5, 0.5, 0.3047]], "relaxed_in": "r²SCAN", "starting_structure": "a calculated one from the Alexandria database"}, "ground_state": {"method": "r²SCAN", "program": "our DFT code", "energy_above_hull_meV_per_atom": 17, "magnetic_order": "ferromagnetic"}, "notes_on_the_results": {"notes": ["Within 1.5 eV of the Fermi level the density of states, per eV and atom and averaged over about 0.1 eV, is highest (0.61) at the lower end of that range. Within 1.5 eV of the Fermi level it is lowest (0.28) at +0.45 eV.", "The rest of the states lies in shells that aren't named, such as most elements' outer s, or in no orbital, as between the atoms. At the Fermi level it is so large that the named shells are a poor description. Most metals' empty p shells aren't projected on, so their neighbours' counts and shares take in part of that weight.", "The remaining notes are on the crystal's structure and ground state.", "The crystal's relaxation moved far from the starting structure."]}, "run_times": {"this_property": ["Our DFT code, r²SCAN single point with density of states (10 atoms, 363 k-points, 2,205-point k-mesh for the density of states, spin-polarised): 45 s on 16 vCPUs (AMD EPYC)."]}}